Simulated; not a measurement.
{"material": "amorphous Al₀.₅Sc₀.₅O₀.₉₁N₀.₃₉ on 4H-SiC", "family": "amorphous insulators on GaN and silicon carbide", "design": {"channel": "4H-SiC", "host": "Al", "guest": "Sc", "share": 0.5, "nitrogen": 0.3}, "what": "one periodic stack of amorphous Al₀.₅Sc₀.₅O₀.₉₁N₀.₃₉ and 4H-SiC(0001), with two interfaces", "formula": "Al24Sc24C120H24N22O51Si120", "method": "Quenched from the melt with the learned potential PET-MAD, and partly relaxed in r²SCAN with the channel's inner planes held. The barriers use this stack's line-up, HSE06 edges for the channel, and dielectric-dependent PBE0 edges for the vibrating glass. The channel is two mirrored halves, whose backs are capped with hydrogen and face each other across a gap.", "check_against_measurements": {"summary": "Barriers for holes were compared with 18 photoemission values from three groups, mostly of simple oxides on GaN. A change of insulator within one group's values was 0.63 eV off, against 1.03 eV for predicting no change, but among the metal oxides alone it was hardly better than predicting no change. Barriers for electrons failed the same check (1.6 eV off, no better than no change), and oxynitrides, the interface's own dipole and the other properties are unchecked.", "properties": {"barrier for holes": {"bar": "missed, with an error in a change of 0.63 eV, where 0.5 was allowed and predicting no change gives 1.03", "least_change_taken_as_resolved": "0.65 eV"}}, "failed": {"barrier for electrons": "an error in a change of 1.63 eV, against a bar of 0.50 and 1.60 for predicting no change"}}, "known_limit": "Against 12 measured cases on GaN and SiC, ten of this method's conduction edges were within about 0.8 eV, as often high as low. MgO's was about 3 eV too low, and that of an oxide of Al and Ti 1.5 eV too high. So a change in the barrier for electrons between insulators was no better than predicting none.", "caveats": ["By our own rule, a cell is partly crystallised if its cations' strongest Bragg peak is over half a perfect crystal's. Glassy ones have 0.15 to 0.4 of it, and some lie between.", "The hybrid's gaps of these glasses can miss those of real films by about 2 eV either way. Silica's is 9.9 eV against a measured 8.9 (Afanas'ev and Stesmans, 2000), and MgO's barriers on GaN are 2.3 eV for holes and 0.1 for electrons, against a measured 1.2 and 2.8 (Supardan and colleagues, 2019)."], "against_photoemission": "This very pair wasn't compared. In the check's Al₂O₃ on 4H-SiC, the insulator's conduction edge over the channel's valence edge is 0.82 eV below one group's measured value, and the barrier for holes is 0.71 eV above one group's measured value. In the check's Al₂Hf₂O₇ on 4H-SiC, the insulator's conduction edge over the channel's valence edge is 0.24 eV below one group's measured value, and the barrier for holes is 1.01 eV above one group's measured value. Nitrogen moves the valence edge, and this design may miss by another amount.", "quench_ps": 13.8, "partly_crystallised": false, "strongest_bragg_peak_of_the_cations": 0.211, "barriers_ev": {"electrons": 0.739, "holes": 1.007}, "r2scan_gap_at_one_k_point_ev": 2.451, "largest_force_left_ev_angstrom": 0.118, "structure_from_learned_potential": {"lattice_angstrom": [[9.228, 5.328, 0.0], [-9.228, 5.328, 0.0], [0.0, 0.0, 45.537]], "sites_fractional": [["Si", 0.0081, 0.5083, 0.6022], ["Si", 0.1691, 0.8427, 0.6018], ["Si", 0.9984, 0.0025, 0.6002], ["Si", 0.1653, 0.3353, 0.6007], ["Si", 0.3363, 0.6761, 0.6033], ["Si", 0.3309, 0.1696, 0.5997], ["Si", 0.4926, 0.5047, 0.6045], ["Si", 0.6713, 0.8397, 0.6004], ["Si", 0.4983, 0.007, 0.6008], ["Si", 0.6648, 0.3346, 0.6027], ["Si", 0.8318, 0.6715, 0.6034], ["Si", 0.8304, 0.1698, 0.6009], ["C", 0.17, 0.6749, 0.5886], ["C", 0.3329, 0.0047, 0.5866], ["C", 0.1649, 0.1686, 0.5869], ["C", 0.3308, 0.5059, 0.5885], ["C", 0.5027, 0.8397, 0.5884], ["C", 0.4995, 0.339, 0.5887], ["C", 0.6643, 0.6678, 0.5889], ["C", 0.8347, 0.0054, 0.5871], ["C", 0.6655, 0.1709, 0.5875], ["C", 0.8354, 0.5036, 0.5902], ["C", 0.9988, 0.8349, 0.5881], ["C", 0.9991, 0.3376, 0.5882], ["Si", 0.1673, 0.6679, 0.5468], ["Si", 0.3332, 0.0006, 0.5458], ["Si", 0.1664, 0.1669, 0.5459], ["Si", 0.3334, 0.5015, 0.547], ["Si", 0.5002, 0.8339, 0.5466], ["Si", 0.5002, 0.3348, 0.5469], ["Si", 0.6658, 0.666, 0.547], ["Si", 0.8335, 0.0008, 0.5459], ["Si", 0.6662, 0.1674, 0.5463], ["Si", 0.8337, 0.5006, 0.5473], ["Si", 0.9996, 0.833, 0.5465], ["Si", 0.9998, 0.3344, 0.5465], ["C", 0.1667, 0.5, 0.5328], ["C", 0.3333, 0.8333, 0.5328], ["C", 0.1667, 1.0, 0.5328], ["C", 0.3333, 0.3333, 0.5328], ["C", 0.5, 0.6667, 0.5328], ["C", 0.5, 0.1667, 0.5328], ["C", 0.6667, 0.5, 0.5328], ["C", 0.8333, 0.8333, 0.5328], ["C", 0.6667, 1.0, 0.5328], ["C", 0.8333, 0.3333, 0.5328], ["C", 0.0, 0.6667, 0.5328], ["C", 0.0, 0.1667, 0.5328], ["Si", 0.1667, 0.5, 0.4912], ["Si", 0.3333, 0.8333, 0.4912], ["Si", 0.1667, 1.0, 0.4912], ["Si", 0.3333, 0.3333, 0.4912], ["Si", 0.5, 0.6667, 0.4912], ["Si", 0.5, 0.1667, 0.4912], ["Si", 0.6667, 0.5, 0.4912], ["Si", 0.8333, 0.8333, 0.4912], ["Si", 0.6667, 1.0, 0.4912], ["Si", 0.8333, 0.3333, 0.4912], ["Si", 0.0, 0.6667, 0.4912], ["Si", 0.0, 0.1667, 0.4912], ["C", 0.1667, 0.6667, 0.4774], ["C", 0.3333, 0.0, 0.4774], ["C", 0.1667, 0.1667, 0.4774], ["C", 0.3333, 0.5, 0.4774], ["C", 0.5, 0.8333, 0.4774], ["C", 0.5, 0.3333, 0.4774], ["C", 0.6667, 0.6667, 0.4774], ["C", 0.8333, 0.0, 0.4774], ["C", 0.6667, 0.1667, 0.4774], ["C", 0.8333, 0.5, 0.4774], ["C", 0.0, 0.8333, 0.4774], ["C", 0.0, 0.3333, 0.4774], ["Si", 0.1667, 0.6667, 0.4359], ["Si", 0.3333, 0.0, 0.4359], ["Si", 0.1667, 0.1667, 0.4359], ["Si", 0.3333, 0.5, 0.4359], ["Si", 0.5, 0.8333, 0.4359], ["Si", 0.5, 0.3333, 0.4359], ["Si", 0.6667, 0.6667, 0.4359], ["Si", 0.8333, 0.0, 0.4359], ["Si", 0.6667, 0.1667, 0.4359], ["Si", 0.8333, 0.5, 0.4359], ["Si", 0.0, 0.8333, 0.4359], ["Si", 0.0, 0.3333, 0.4359], ["C", 1.0, 0.5, 0.4222], ["C", 0.1667, 0.8333, 0.4222], ["C", 0.0, 0.0, 0.4222], ["C", 0.1667, 0.3333, 0.4222], ["C", 0.3333, 0.6667, 0.4222], ["C", 0.3333, 0.1667, 0.4222], ["C", 0.5, 0.5, 0.4222], ["C", 0.6667, 0.8333, 0.4222], ["C", 0.5, 1.0, 0.4222], ["C", 0.6667, 0.3333, 0.4222], ["C", 0.8333, 0.6667, 0.4222], ["C", 0.8333, 0.1667, 0.4222], ["Si", 1.0, 0.5, 0.3806], ["Si", 0.1667, 0.8333, 0.3806], ["Si", 0.0, 0.0, 0.3806], ["Si", 0.1667, 0.3333, 0.3806], ["Si", 0.3333, 0.6667, 0.3806], ["Si", 0.3333, 0.1667, 0.3806], ["Si", 0.5, 0.5, 0.3806], ["Si", 0.6667, 0.8333, 0.3806], ["Si", 0.5, 1.0, 0.3806], ["Si", 0.6667, 0.3333, 0.3806], ["Si", 0.8333, 0.6667, 0.3806], ["Si", 0.8333, 0.1667, 0.3806], ["C", 0.1667, 0.6667, 0.3668], ["C", 0.3333, 0.0, 0.3668], ["C", 0.1667, 0.1667, 0.3668], ["C", 0.3333, 0.5, 0.3668], ["C", 0.5, 0.8333, 0.3668], ["C", 0.5, 0.3333, 0.3668], ["C", 0.6667, 0.6667, 0.3668], ["C", 0.8333, 0.0, 0.3668], ["C", 0.6667, 0.1667, 0.3668], ["C", 0.8333, 0.5, 0.3668], ["C", 0.0, 0.8333, 0.3668], ["C", 0.0, 0.3333, 0.3668], ["H", 0.1667, 0.6667, 0.3433], ["H", 0.3333, 0.0, 0.3433], ["H", 0.1667, 0.1667, 0.3433], ["H", 0.3333, 0.5, 0.3433], ["H", 0.5, 0.8333, 0.3433], ["H", 0.5, 0.3333, 0.3433], ["H", 0.6667, 0.6667, 0.3433], ["H", 0.8333, 0.0, 0.3433], ["H", 0.6667, 0.1667, 0.3433], ["H", 0.8333, 0.5, 0.3433], ["H", 0.0, 0.8333, 0.3433], ["H", 0.0, 0.3333, 0.3433], ["Si", 0.0044, 0.503, 0.9991], ["Si", 0.167, 0.8357, 0.9982], ["Si", 0.9948, 0.0033, 0.998], ["Si", 0.1666, 0.3362, 0.0006], ["Si", 0.3356, 0.6708, 0.0007], ["Si", 0.3366, 0.1662, 0.998], ["Si", 0.5015, 0.5008, 0.0017], ["Si", 0.6637, 0.835, 0.0019], ["Si", 0.5033, 0.9988, 0.9978], ["Si", 0.6645, 0.3312, 0.0007], ["Si", 0.8278, 0.6669, 0.9989], ["Si", 0.8347, 0.1697, 0.0002], ["C", 0.167, 0.6699, 0.0133], ["C", 0.3342, 0.0004, 0.0123], ["C", 0.1683, 0.1669, 0.0122], ["C", 0.334, 0.5023, 0.0137], ["C", 0.4987, 0.835, 0.0148], ["C", 0.4986, 0.3314, 0.0142], ["C", 0.6667, 0.6683, 0.0148], ["C", 0.8324, 0.0018, 0.0144], ["C", 0.6665, 0.1672, 0.0135], ["C", 0.8338, 0.5013, 0.0119], ["C", 0.9982, 0.8347, 0.0114], ["C", 0.0014, 0.3373, 0.0143], ["Si", 0.1667, 0.6675, 0.0551], ["Si", 0.3335, 0.0001, 0.0545], ["Si", 0.1671, 0.1662, 0.0546], ["Si", 0.3333, 0.5005, 0.0554], ["Si", 0.4996, 0.8341, 0.0557], ["Si", 0.4991, 0.332, 0.0555], ["Si", 0.6671, 0.6671, 0.0558], ["Si", 0.8336, 0.0005, 0.0554], ["Si", 0.6663, 0.1664, 0.0551], ["Si", 0.8336, 0.5003, 0.0548], ["Si", 0.9996, 0.8338, 0.0543], ["Si", 0.0002, 0.3343, 0.0554], ["C", 0.1667, 0.5, 0.069], ["C", 0.3333, 0.8333, 0.069], ["C", 0.1667, 1.0, 0.069], ["C", 0.3333, 0.3333, 0.069], ["C", 0.5, 0.6667, 0.069], ["C", 0.5, 0.1667, 0.069], ["C", 0.6667, 0.5, 0.069], ["C", 0.8333, 0.8333, 0.069], ["C", 0.6667, 1.0, 0.069], ["C", 0.8333, 0.3333, 0.069], ["C", 0.0, 0.6667, 0.069], ["C", 0.0, 0.1667, 0.069], ["Si", 0.1667, 0.5, 0.1106], ["Si", 0.3333, 0.8333, 0.1106], ["Si", 0.1667, 1.0, 0.1106], ["Si", 0.3333, 0.3333, 0.1106], ["Si", 0.5, 0.6667, 0.1106], ["Si", 0.5, 0.1667, 0.1106], ["Si", 0.6667, 0.5, 0.1106], ["Si", 0.8333, 0.8333, 0.1106], ["Si", 0.6667, 1.0, 0.1106], ["Si", 0.8333, 0.3333, 0.1106], ["Si", 0.0, 0.6667, 0.1106], ["Si", 0.0, 0.1667, 0.1106], ["C", 0.1667, 0.6667, 0.1244], ["C", 0.3333, 0.0, 0.1244], ["C", 0.1667, 0.1667, 0.1244], ["C", 0.3333, 0.5, 0.1244], ["C", 0.5, 0.8333, 0.1244], ["C", 0.5, 0.3333, 0.1244], ["C", 0.6667, 0.6667, 0.1244], ["C", 0.8333, 0.0, 0.1244], ["C", 0.6667, 0.1667, 0.1244], ["C", 0.8333, 0.5, 0.1244], ["C", 0.0, 0.8333, 0.1244], ["C", 0.0, 0.3333, 0.1244], ["Si", 0.1667, 0.6667, 0.1659], ["Si", 0.3333, 0.0, 0.1659], ["Si", 0.1667, 0.1667, 0.1659], ["Si", 0.3333, 0.5, 0.1659], ["Si", 0.5, 0.8333, 0.1659], ["Si", 0.5, 0.3333, 0.1659], ["Si", 0.6667, 0.6667, 0.1659], ["Si", 0.8333, 0.0, 0.1659], ["Si", 0.6667, 0.1667, 0.1659], ["Si", 0.8333, 0.5, 0.1659], ["Si", 0.0, 0.8333, 0.1659], ["Si", 0.0, 0.3333, 0.1659], ["C", 1.0, 0.5, 0.1796], ["C", 0.1667, 0.8333, 0.1796], ["C", 0.0, 0.0, 0.1796], ["C", 0.1667, 0.3333, 0.1796], ["C", 0.3333, 0.6667, 0.1796], ["C", 0.3333, 0.1667, 0.1796], ["C", 0.5, 0.5, 0.1796], ["C", 0.6667, 0.8333, 0.1796], ["C", 0.5, 1.0, 0.1796], ["C", 0.6667, 0.3333, 0.1796], ["C", 0.8333, 0.6667, 0.1796], ["C", 0.8333, 0.1667, 0.1796], ["Si", 1.0, 0.5, 0.2212], ["Si", 0.1667, 0.8333, 0.2212], ["Si", 0.0, 0.0, 0.2212], ["Si", 0.1667, 0.3333, 0.2212], ["Si", 0.3333, 0.6667, 0.2212], ["Si", 0.3333, 0.1667, 0.2212], ["Si", 0.5, 0.5, 0.2212], ["Si", 0.6667, 0.8333, 0.2212], ["Si", 0.5, 1.0, 0.2212], ["Si", 0.6667, 0.3333, 0.2212], ["Si", 0.8333, 0.6667, 0.2212], ["Si", 0.8333, 0.1667, 0.2212], ["C", 0.1667, 0.6667, 0.235], ["C", 0.3333, 0.0, 0.235], ["C", 0.1667, 0.1667, 0.235], ["C", 0.3333, 0.5, 0.235], ["C", 0.5, 0.8333, 0.235], ["C", 0.5, 0.3333, 0.235], ["C", 0.6667, 0.6667, 0.235], ["C", 0.8333, 0.0, 0.235], ["C", 0.6667, 0.1667, 0.235], ["C", 0.8333, 0.5, 0.235], ["C", 0.0, 0.8333, 0.235], ["C", 0.0, 0.3333, 0.235], ["H", 0.1667, 0.6667, 0.2585], ["H", 0.3333, 0.0, 0.2585], ["H", 0.1667, 0.1667, 0.2585], ["H", 0.3333, 0.5, 0.2585], ["H", 0.5, 0.8333, 0.2585], ["H", 0.5, 0.3333, 0.2585], ["H", 0.6667, 0.6667, 0.2585], ["H", 0.8333, 0.0, 0.2585], ["H", 0.6667, 0.1667, 0.2585], ["H", 0.8333, 0.5, 0.2585], ["H", 0.0, 0.8333, 0.2585], ["H", 0.0, 0.3333, 0.2585], ["Sc", 0.6063, 0.5454, 0.7022], ["N", 0.1801, 0.4424, 0.6864], ["N", 0.9399, 0.2787, 0.9115], ["O", 0.5514, 0.0701, 0.7899], ["Sc", 0.3962, 0.8218, 0.7254], ["O", 0.4593, 0.7109, 0.8595], ["O", 0.1041, 0.6363, 0.7859], ["O", 0.8534, 0.1837, 0.9651], ["O", 0.6492, 0.8301, 0.9664], ["O", 0.1594, 0.1951, 0.919], ["Sc", 0.8065, 0.8313, 0.9372], ["Al", 0.1853, 0.5889, 0.6655], ["N", 0.7645, 0.3633, 0.8548], ["N", 0.3078, 0.4976, 0.9026], ["Sc", 0.3454, 0.3857, 0.935], ["N", 0.282, 0.4142, 0.7989], ["Al", 0.595, 0.9343, 0.7779], ["O", 0.1537, 0.3218, 0.6362], ["Al", 0.0385, 0.0952, 0.7144], ["N", 0.5136, 0.9985, 0.9603], ["O", 0.2086, 0.7369, 0.6891], ["O", 0.5957, 0.204, 0.7072], ["O", 0.3562, 0.7956, 0.9161], ["Al", 0.3738, 0.0482, 0.7809], ["O", 0.7383, 0.9391, 0.7995], ["Al", 0.5088, 0.8362, 0.9416], ["O", 0.8197, 0.1645, 0.6366], ["O", 0.1894, 0.8726, 0.6376], ["O", 0.009, 0.9445, 0.738], ["O", 0.6493, 0.3269, 0.9636], ["Al", 0.1598, 0.0186, 0.6595], ["O", 0.3253, 0.1725, 0.6364], ["Al", 0.5956, 0.4143, 0.7709], ["O", 0.0083, 0.8769, 0.682], ["Sc", 0.5892, 0.8724, 0.8351], ["Al", 0.9481, 0.4568, 0.7762], ["O", 0.1623, 0.3361, 0.9645], ["O", 0.854, 0.3262, 0.6826], ["N", 0.4046, 0.2429, 0.7785], ["Al", 0.1591, 0.4318, 0.7268], ["O", 0.4521, 0.7916, 0.7995], ["N", 0.4688, 0.4891, 0.6424], ["N", 0.3162, 0.9622, 0.7427], ["Al", 0.5187, 0.1562, 0.9446], ["O", 0.6039, 0.5107, 0.8042], ["O", 0.7854, 0.5309, 0.6994], ["Sc", 0.1227, 0.3088, 0.8874], ["N", 0.5407, 0.454, 0.9131], ["O", 0.9944, 0.4253, 0.7401], ["N", 0.757, 0.3986, 0.7696], ["Al", 0.4233, 0.3767, 0.8142], ["O", 0.6251, 0.805, 0.9141], ["Al", 0.8525, 0.8762, 0.6646], ["O", 0.3398, 0.6848, 0.9643], ["O", 0.2383, 0.9428, 0.8094], ["Sc", 0.5369, 0.622, 0.8904], ["O", 0.7995, 0.6551, 0.9624], ["Sc", 0.4025, 0.161, 0.718], ["Sc", 0.0849, 0.2897, 0.8209], ["Al", 0.3457, 0.884, 0.6624], ["O", 0.678, 0.0734, 0.8496], ["O", 0.8082, 0.483, 0.9183], ["O", 0.0287, 0.5242, 0.6394], ["O", 0.0882, 0.1663, 0.8543], ["Sc", 0.9288, 0.6654, 0.8903], ["Sc", 0.7162, 0.2321, 0.8158], ["Al", 0.228, 0.2522, 0.7721], ["O", 0.9452, 0.8086, 0.8064], ["O", 0.5668, 0.4977, 0.7412], ["N", 0.9705, 0.8496, 0.9086], ["N", 0.6541, 0.3279, 0.6412], ["Al", 0.2068, 0.7067, 0.9418], ["O", 0.167, 0.8318, 0.9612], ["Al", 0.279, 0.3608, 0.6683], ["Sc", 0.5838, 0.3619, 0.8791], ["Sc", 0.7897, 0.3685, 0.7235], ["O", 0.5672, 0.1881, 0.9066], ["O", 0.8326, 0.676, 0.6396], ["O", 0.0274, 0.521, 0.9627], ["Sc", 0.1319, 0.9976, 0.9336], ["O", 0.3537, 0.1634, 0.9602], ["Al", 0.6686, 0.486, 0.9429], ["O", 0.0862, 0.6127, 0.9104], ["Al", 0.0023, 0.1953, 0.9445], ["O", 0.4889, 0.0174, 0.6367], ["Al", 0.6811, 0.9197, 0.7061], ["N", 0.0793, 0.1116, 0.7965], ["O", 0.6657, 0.7526, 0.6868], ["Al", 0.4895, 0.33, 0.6511], ["N", 0.518, 0.8989, 0.6837], ["Sc", 0.1241, 0.8564, 0.7151], ["O", 0.431, 0.3125, 0.8485], ["O", 0.7179, 0.6192, 0.8668], ["Al", 0.9481, 0.4439, 0.9277], ["Al", 0.5289, 0.7589, 0.6597], ["O", 0.1518, 0.1669, 0.6802], ["O", 0.295, 0.0128, 0.6846], ["Al", 0.9623, 0.4637, 0.8429], ["Sc", 0.7879, 0.6087, 0.8287], ["O", 0.1119, 0.4498, 0.8562], ["Sc", 0.7422, 0.1997, 0.8858], ["N", 0.936, 0.3491, 0.8086], ["N", 0.3465, 0.6996, 0.6413], ["N", 0.6018, 0.8948, 0.7411], ["Sc", 0.9802, 0.2411, 0.6681], ["N", 0.1508, 0.2592, 0.7371], ["O", 0.4336, 0.3397, 0.6879], ["N", 0.0035, 0.6554, 0.8442], ["O", 0.687, 0.8452, 0.6367], ["N", 0.8651, 0.0398, 0.6914], ["Sc", 0.1132, 0.0239, 0.8312], ["Sc", 0.8408, 0.5006, 0.6597], ["Sc", 0.2923, 0.607, 0.7855], ["Sc", 0.9119, 0.9394, 0.7779], ["O", 0.9964, 0.9952, 0.6363], ["O", 0.51, 0.4927, 0.9663], ["Sc", 0.2687, 0.64, 0.8829], ["Al", 0.0914, 0.7595, 0.8104], ["O", 0.2938, 0.6064, 0.7422], ["Sc", 0.6561, 0.1466, 0.6677], ["N", 0.981, 0.0105, 0.9601]]}, "structure_after_r2scan": {"lattice_angstrom": [[9.228, 5.328, 0.0], [-9.228, 5.328, 0.0], [0.0, 0.0, 45.537]], "sites_fractional": [["Si", 0.0086, 0.5057, 0.6024], ["Si", 0.1692, 0.8396, 0.6018], ["Si", 0.9987, 0.9996, 0.6003], ["Si", 0.1647, 0.3318, 0.6009], ["Si", 0.336, 0.6726, 0.6034], ["Si", 0.3303, 0.166, 0.5998], ["Si", 0.492, 0.5007, 0.6047], ["Si", 0.6712, 0.8368, 0.6006], ["Si", 0.4984, 0.0037, 0.6011], ["Si", 0.6652, 0.3314, 0.6031], ["Si", 0.832, 0.6697, 0.6037], ["Si", 0.8306, 0.1664, 0.6011], ["C", 0.17, 0.6723, 0.5887], ["C", 0.3331, 0.0021, 0.5867], ["C", 0.165, 0.1661, 0.587], ["C", 0.3305, 0.5026, 0.5886], ["C", 0.5026, 0.837, 0.5885], ["C", 0.4995, 0.3357, 0.5889], ["C", 0.6641, 0.6652, 0.589], ["C", 0.8347, 0.0025, 0.5872], ["C", 0.6657, 0.168, 0.5877], ["C", 0.8357, 0.5018, 0.5906], ["C", 0.9991, 0.8326, 0.5882], ["C", 0.9991, 0.335, 0.5883], ["Si", 0.1674, 0.6676, 0.5469], ["Si", 0.3332, 0.0002, 0.5459], ["Si", 0.1663, 0.1663, 0.546], ["Si", 0.3333, 0.5009, 0.547], ["Si", 0.5002, 0.8336, 0.5468], ["Si", 0.5002, 0.3342, 0.547], ["Si", 0.6657, 0.6655, 0.5471], ["Si", 0.8335, 0.0003, 0.5461], ["Si", 0.6662, 0.1669, 0.5464], ["Si", 0.8338, 0.5002, 0.5475], ["Si", 0.9997, 0.8326, 0.5467], ["Si", 0.9998, 0.3339, 0.5466], ["C", 0.1667, 0.5, 0.5328], ["C", 0.3333, 0.8333, 0.5328], ["C", 0.1667, 1.0, 0.5328], ["C", 0.3333, 0.3333, 0.5328], ["C", 0.5, 0.6667, 0.5328], ["C", 0.5, 0.1667, 0.5328], ["C", 0.6667, 0.5, 0.5328], ["C", 0.8333, 0.8333, 0.5328], ["C", 0.6667, 1.0, 0.5328], ["C", 0.8333, 0.3333, 0.5328], ["C", 0.0, 0.6667, 0.5328], ["C", 0.0, 0.1667, 0.5328], ["Si", 0.1667, 0.5, 0.4912], ["Si", 0.3333, 0.8333, 0.4912], ["Si", 0.1667, 1.0, 0.4912], ["Si", 0.3333, 0.3333, 0.4912], ["Si", 0.5, 0.6667, 0.4912], ["Si", 0.5, 0.1667, 0.4912], ["Si", 0.6667, 0.5, 0.4912], ["Si", 0.8333, 0.8333, 0.4912], ["Si", 0.6667, 1.0, 0.4912], ["Si", 0.8333, 0.3333, 0.4912], ["Si", 0.0, 0.6667, 0.4912], ["Si", 0.0, 0.1667, 0.4912], ["C", 0.1667, 0.6667, 0.4774], ["C", 0.3333, 0.0, 0.4774], ["C", 0.1667, 0.1667, 0.4774], ["C", 0.3333, 0.5, 0.4774], ["C", 0.5, 0.8333, 0.4774], ["C", 0.5, 0.3333, 0.4774], ["C", 0.6667, 0.6667, 0.4774], ["C", 0.8333, 0.0, 0.4774], ["C", 0.6667, 0.1667, 0.4774], ["C", 0.8333, 0.5, 0.4774], ["C", 0.0, 0.8333, 0.4774], ["C", 0.0, 0.3333, 0.4774], ["Si", 0.1667, 0.6667, 0.4359], ["Si", 0.3333, 0.0, 0.4359], ["Si", 0.1667, 0.1667, 0.4359], ["Si", 0.3333, 0.5, 0.4359], ["Si", 0.5, 0.8333, 0.4359], ["Si", 0.5, 0.3333, 0.4359], ["Si", 0.6667, 0.6667, 0.4359], ["Si", 0.8333, 0.0, 0.4359], ["Si", 0.6667, 0.1667, 0.4359], ["Si", 0.8333, 0.5, 0.4359], ["Si", 0.0, 0.8333, 0.4359], ["Si", 0.0, 0.3333, 0.4359], ["C", 1.0, 0.5, 0.4222], ["C", 0.1667, 0.8333, 0.4222], ["C", 0.0, 0.0, 0.4222], ["C", 0.1667, 0.3333, 0.4222], ["C", 0.3333, 0.6667, 0.4222], ["C", 0.3333, 0.1667, 0.4222], ["C", 0.5, 0.5, 0.4222], ["C", 0.6667, 0.8333, 0.4222], ["C", 0.5, 1.0, 0.4222], ["C", 0.6667, 0.3333, 0.4222], ["C", 0.8333, 0.6667, 0.4222], ["C", 0.8333, 0.1667, 0.4222], ["Si", 1.0, 0.5, 0.3806], ["Si", 0.1667, 0.8333, 0.3806], ["Si", 0.0, 0.0, 0.3806], ["Si", 0.1667, 0.3333, 0.3806], ["Si", 0.3333, 0.6667, 0.3806], ["Si", 0.3333, 0.1667, 0.3806], ["Si", 0.5, 0.5, 0.3806], ["Si", 0.6667, 0.8333, 0.3806], ["Si", 0.5, 1.0, 0.3806], ["Si", 0.6667, 0.3333, 0.3806], ["Si", 0.8333, 0.6667, 0.3806], ["Si", 0.8333, 0.1667, 0.3806], ["C", 0.1667, 0.6667, 0.3668], ["C", 0.3333, 0.0, 0.3668], ["C", 0.1667, 0.1667, 0.3668], ["C", 0.3333, 0.5, 0.3668], ["C", 0.5, 0.8333, 0.3668], ["C", 0.5, 0.3333, 0.3668], ["C", 0.6667, 0.6667, 0.3668], ["C", 0.8333, 0.0, 0.3668], ["C", 0.6667, 0.1667, 0.3668], ["C", 0.8333, 0.5, 0.3668], ["C", 0.0, 0.8333, 0.3668], ["C", 0.0, 0.3333, 0.3668], ["H", 0.1667, 0.6667, 0.3433], ["H", 0.3333, 0.0, 0.3433], ["H", 0.1667, 0.1667, 0.3433], ["H", 0.3333, 0.5, 0.3433], ["H", 0.5, 0.8333, 0.3433], ["H", 0.5, 0.3333, 0.3433], ["H", 0.6667, 0.6667, 0.3433], ["H", 0.8333, 0.0, 0.3433], ["H", 0.6667, 0.1667, 0.3433], ["H", 0.8333, 0.5, 0.3433], ["H", 0.0, 0.8333, 0.3433], ["H", 0.0, 0.3333, 0.3433], ["Si", 0.0041, 0.4996, 0.9994], ["Si", 0.1665, 0.8316, 0.9985], ["Si", 0.9938, 0.999, 0.9982], ["Si", 0.166, 0.3327, 0.0006], ["Si", 0.3351, 0.6671, 0.001], ["Si", 0.3363, 0.1632, 0.9983], ["Si", 0.5012, 0.4979, 0.0015], ["Si", 0.6631, 0.8318, 0.0021], ["Si", 0.5028, 0.9952, 0.9979], ["Si", 0.6639, 0.3281, 0.001], ["Si", 0.8271, 0.6629, 0.9992], ["Si", 0.8349, 0.167, 0.0004], ["C", 0.1668, 0.6667, 0.0135], ["C", 0.3337, 0.9972, 0.0123], ["C", 0.1675, 0.1639, 0.0122], ["C", 0.3336, 0.4991, 0.0136], ["C", 0.4983, 0.8317, 0.015], ["C", 0.4986, 0.3292, 0.0143], ["C", 0.6662, 0.6655, 0.0148], ["C", 0.8316, 0.999, 0.0144], ["C", 0.6664, 0.1644, 0.0136], ["C", 0.8335, 0.498, 0.0121], ["C", 0.9979, 0.8312, 0.0115], ["C", 0.0014, 0.3345, 0.0144], ["Si", 0.1667, 0.6669, 0.0551], ["Si", 0.3334, 0.9995, 0.0544], ["Si", 0.167, 0.1656, 0.0545], ["Si", 0.3333, 0.4999, 0.0553], ["Si", 0.4995, 0.8336, 0.0557], ["Si", 0.499, 0.3317, 0.0555], ["Si", 0.6668, 0.6666, 0.0557], ["Si", 0.8333, 1.0, 0.0553], ["Si", 0.6663, 0.1658, 0.055], ["Si", 0.8335, 0.4996, 0.0547], ["Si", 0.9995, 0.8331, 0.0543], ["Si", 0.0002, 0.3338, 0.0554], ["C", 0.1667, 0.5, 0.069], ["C", 0.3333, 0.8333, 0.069], ["C", 0.1667, 1.0, 0.069], ["C", 0.3333, 0.3333, 0.069], ["C", 0.5, 0.6667, 0.069], ["C", 0.5, 0.1667, 0.069], ["C", 0.6667, 0.5, 0.069], ["C", 0.8333, 0.8333, 0.069], ["C", 0.6667, 1.0, 0.069], ["C", 0.8333, 0.3333, 0.069], ["C", 0.0, 0.6667, 0.069], ["C", 0.0, 0.1667, 0.069], ["Si", 0.1667, 0.5, 0.1106], ["Si", 0.3333, 0.8333, 0.1106], ["Si", 0.1667, 1.0, 0.1106], ["Si", 0.3333, 0.3333, 0.1106], ["Si", 0.5, 0.6667, 0.1106], ["Si", 0.5, 0.1667, 0.1106], ["Si", 0.6667, 0.5, 0.1106], ["Si", 0.8333, 0.8333, 0.1106], ["Si", 0.6667, 1.0, 0.1106], ["Si", 0.8333, 0.3333, 0.1106], ["Si", 0.0, 0.6667, 0.1106], ["Si", 0.0, 0.1667, 0.1106], ["C", 0.1667, 0.6667, 0.1244], ["C", 0.3333, 0.0, 0.1244], ["C", 0.1667, 0.1667, 0.1244], ["C", 0.3333, 0.5, 0.1244], ["C", 0.5, 0.8333, 0.1244], ["C", 0.5, 0.3333, 0.1244], ["C", 0.6667, 0.6667, 0.1244], ["C", 0.8333, 0.0, 0.1244], ["C", 0.6667, 0.1667, 0.1244], ["C", 0.8333, 0.5, 0.1244], ["C", 0.0, 0.8333, 0.1244], ["C", 0.0, 0.3333, 0.1244], ["Si", 0.1667, 0.6667, 0.1659], ["Si", 0.3333, 0.0, 0.1659], ["Si", 0.1667, 0.1667, 0.1659], ["Si", 0.3333, 0.5, 0.1659], ["Si", 0.5, 0.8333, 0.1659], ["Si", 0.5, 0.3333, 0.1659], ["Si", 0.6667, 0.6667, 0.1659], ["Si", 0.8333, 0.0, 0.1659], ["Si", 0.6667, 0.1667, 0.1659], ["Si", 0.8333, 0.5, 0.1659], ["Si", 0.0, 0.8333, 0.1659], ["Si", 0.0, 0.3333, 0.1659], ["C", 1.0, 0.5, 0.1796], ["C", 0.1667, 0.8333, 0.1796], ["C", 0.0, 0.0, 0.1796], ["C", 0.1667, 0.3333, 0.1796], ["C", 0.3333, 0.6667, 0.1796], ["C", 0.3333, 0.1667, 0.1796], ["C", 0.5, 0.5, 0.1796], ["C", 0.6667, 0.8333, 0.1796], ["C", 0.5, 1.0, 0.1796], ["C", 0.6667, 0.3333, 0.1796], ["C", 0.8333, 0.6667, 0.1796], ["C", 0.8333, 0.1667, 0.1796], ["Si", 1.0, 0.5, 0.2212], ["Si", 0.1667, 0.8333, 0.2212], ["Si", 0.0, 0.0, 0.2212], ["Si", 0.1667, 0.3333, 0.2212], ["Si", 0.3333, 0.6667, 0.2212], ["Si", 0.3333, 0.1667, 0.2212], ["Si", 0.5, 0.5, 0.2212], ["Si", 0.6667, 0.8333, 0.2212], ["Si", 0.5, 1.0, 0.2212], ["Si", 0.6667, 0.3333, 0.2212], ["Si", 0.8333, 0.6667, 0.2212], ["Si", 0.8333, 0.1667, 0.2212], ["C", 0.1667, 0.6667, 0.235], ["C", 0.3333, 0.0, 0.235], ["C", 0.1667, 0.1667, 0.235], ["C", 0.3333, 0.5, 0.235], ["C", 0.5, 0.8333, 0.235], ["C", 0.5, 0.3333, 0.235], ["C", 0.6667, 0.6667, 0.235], ["C", 0.8333, 0.0, 0.235], ["C", 0.6667, 0.1667, 0.235], ["C", 0.8333, 0.5, 0.235], ["C", 0.0, 0.8333, 0.235], ["C", 0.0, 0.3333, 0.235], ["H", 0.1667, 0.6667, 0.2585], ["H", 0.3333, 0.0, 0.2585], ["H", 0.1667, 0.1667, 0.2585], ["H", 0.3333, 0.5, 0.2585], ["H", 0.5, 0.8333, 0.2585], ["H", 0.5, 0.3333, 0.2585], ["H", 0.6667, 0.6667, 0.2585], ["H", 0.8333, 0.0, 0.2585], ["H", 0.6667, 0.1667, 0.2585], ["H", 0.8333, 0.5, 0.2585], ["H", 0.0, 0.8333, 0.2585], ["H", 0.0, 0.3333, 0.2585], ["Sc", 0.605, 0.5338, 0.7027], ["N", 0.1831, 0.4346, 0.6867], ["N", 0.9406, 0.2677, 0.9115], ["O", 0.5515, 0.0521, 0.7906], ["Sc", 0.3963, 0.8073, 0.7254], ["O", 0.4598, 0.7003, 0.8598], ["O", 0.1035, 0.619, 0.7866], ["O", 0.8559, 0.1811, 0.9653], ["O", 0.6478, 0.8249, 0.9666], ["O", 0.1581, 0.1836, 0.9196], ["Sc", 0.8028, 0.8222, 0.9376], ["Al", 0.1862, 0.58, 0.6655], ["N", 0.7663, 0.3513, 0.8548], ["N", 0.3089, 0.4857, 0.9029], ["Sc", 0.3442, 0.3726, 0.9356], ["N", 0.2821, 0.3964, 0.7991], ["Al", 0.5964, 0.9178, 0.778], ["O", 0.1532, 0.3162, 0.6364], ["Al", 0.0383, 0.0819, 0.7142], ["N", 0.5126, 0.9928, 0.9606], ["O", 0.2082, 0.7268, 0.6893], ["O", 0.5986, 0.1935, 0.7076], ["O", 0.3528, 0.7851, 0.9162], ["Al", 0.3745, 0.0313, 0.7811], ["O", 0.7408, 0.9264, 0.7997], ["Al", 0.5056, 0.8286, 0.9418], ["O", 0.8201, 0.1591, 0.6368], ["O", 0.1895, 0.867, 0.6378], ["O", 0.0108, 0.9318, 0.738], ["O", 0.6481, 0.3206, 0.964], ["Al", 0.1604, 0.0109, 0.6595], ["O", 0.3247, 0.1666, 0.6367], ["Al", 0.5962, 0.3964, 0.7713], ["O", 0.0095, 0.8694, 0.682], ["Sc", 0.5891, 0.8603, 0.8351], ["Al", 0.9498, 0.4408, 0.7765], ["O", 0.1614, 0.3292, 0.9645], ["O", 0.8565, 0.3191, 0.6825], ["N", 0.4054, 0.2254, 0.7788], ["Al", 0.1609, 0.4185, 0.727], ["O", 0.4537, 0.7746, 0.7994], ["N", 0.4672, 0.4813, 0.6427], ["N", 0.3172, 0.948, 0.7428], ["Al", 0.5193, 0.1507, 0.9447], ["O", 0.6037, 0.4908, 0.8047], ["O", 0.7869, 0.5218, 0.6997], ["Sc", 0.1237, 0.2954, 0.8872], ["N", 0.54, 0.4418, 0.9134], ["O", 0.9961, 0.4107, 0.7404], ["N", 0.759, 0.3836, 0.77], ["Al", 0.4227, 0.3576, 0.8143], ["O", 0.6207, 0.7931, 0.9145], ["Al", 0.852, 0.8633, 0.6641], ["O", 0.3387, 0.6798, 0.9646], ["O", 0.2416, 0.9257, 0.8099], ["Sc", 0.5356, 0.61, 0.8904], ["O", 0.7985, 0.6488, 0.9627], ["Sc", 0.405, 0.15, 0.7187], ["Sc", 0.0847, 0.2719, 0.8208], ["Al", 0.3457, 0.8753, 0.6623], ["O", 0.6799, 0.0604, 0.8502], ["O", 0.8087, 0.4734, 0.9189], ["O", 0.0295, 0.5196, 0.6395], ["O", 0.0879, 0.1495, 0.8544], ["Sc", 0.9284, 0.6523, 0.8908], ["Sc", 0.7174, 0.2167, 0.8163], ["Al", 0.2294, 0.2367, 0.7718], ["O", 0.9463, 0.7933, 0.8068], ["O", 0.5665, 0.4784, 0.7414], ["N", 0.9666, 0.8354, 0.9097], ["N", 0.6557, 0.3235, 0.6416], ["Al", 0.2032, 0.6969, 0.9422], ["O", 0.1655, 0.825, 0.9615], ["Al", 0.2791, 0.3514, 0.6681], ["Sc", 0.5847, 0.3514, 0.8789], ["Sc", 0.7925, 0.359, 0.7235], ["O", 0.5702, 0.1799, 0.9069], ["O", 0.8328, 0.6748, 0.6401], ["O", 0.0285, 0.5162, 0.9629], ["Sc", 0.1293, 0.986, 0.9342], ["O", 0.3535, 0.1591, 0.9605], ["Al", 0.6694, 0.4791, 0.9433], ["O", 0.0856, 0.6003, 0.9105], ["Al", 0.0019, 0.1868, 0.9447], ["O", 0.4888, 0.012, 0.6371], ["Al", 0.681, 0.9082, 0.7059], ["N", 0.0814, 0.0958, 0.7964], ["O", 0.6634, 0.7407, 0.6867], ["Al", 0.49, 0.3234, 0.6511], ["N", 0.5179, 0.8895, 0.6839], ["Sc", 0.127, 0.8478, 0.7147], ["O", 0.4282, 0.2921, 0.8487], ["O", 0.7161, 0.5991, 0.8669], ["Al", 0.9483, 0.4331, 0.9282], ["Al", 0.5281, 0.7496, 0.6598], ["O", 0.1519, 0.1587, 0.6801], ["O", 0.2957, 0.0044, 0.685], ["Al", 0.9652, 0.4501, 0.8432], ["Sc", 0.7889, 0.588, 0.8291], ["O", 0.1142, 0.436, 0.8564], ["Sc", 0.743, 0.1883, 0.886], ["N", 0.9367, 0.3334, 0.8091], ["N", 0.3466, 0.6943, 0.6415], ["N", 0.6011, 0.8777, 0.7411], ["Sc", 0.9808, 0.2294, 0.6681], ["N", 0.1509, 0.2447, 0.7371], ["O", 0.4349, 0.3292, 0.688], ["N", 0.0071, 0.6417, 0.8449], ["O", 0.6862, 0.8396, 0.6369], ["N", 0.8647, 0.0283, 0.6915], ["Sc", 0.1166, 0.0095, 0.831], ["Sc", 0.8427, 0.4946, 0.6601], ["Sc", 0.2932, 0.59, 0.7859], ["Sc", 0.9128, 0.9237, 0.778], ["O", 0.9971, 0.9902, 0.6365], ["O", 0.5099, 0.4878, 0.9661], ["Sc", 0.2679, 0.6277, 0.8831], ["Al", 0.0925, 0.7439, 0.8108], ["O", 0.2954, 0.592, 0.7426], ["Sc", 0.6574, 0.1389, 0.6677], ["N", 0.9786, 0.0018, 0.9602]]}, "definitions": "The barrier for holes is the channel's valence edge less the insulator's, and that for electrons is the insulator's conduction edge less the channel's. By our own rule, the glass's valence edge passes over one filled level for every 20 anions, which in oxides usually puts it 0.2 to 0.7 eV under the highest, and with nitrogen can put it further. Its conduction edge passes over up to as many empty levels that are spread over fewer than ten atoms.", "run_times": ["r²SCAN and HSE06 on the channel's crystal (8 atoms): 8 s on 16 vCPUs (Intel Xeon).", "melt, quench and vibrations of the glass with PET-MAD, 6 runs (120 atoms): 1,239 to 2,184 s each on 4 vCPUs (AMD EPYC, Intel Xeon).", "r²SCAN relaxation of the glass in the DFT code, 6 runs (120 atoms): 134 to 387 s each on 16 vCPUs (AMD EPYC).", "levels of the glass in the DFT code, once with HSE06 and twice with dielectric-dependent PBE0, 6 runs (120 atoms): 192 to 407 s each on 16 vCPUs (AMD EPYC).", "melt and quench of the insulator on the channel with PET-MAD, 10 runs (289 atoms): 749 to 1,303 s each on 16 vCPUs (AMD EPYC, Intel Xeon).", "r²SCAN relaxation of the stack in the DFT code, 10 runs (385 atoms): 165 to 836 s each on 16 vCPUs (AMD EPYC, Intel Xeon)."]}